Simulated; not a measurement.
{"film": "amorphous Ga₂O₃", "defect": "one H in an oxygen vacancy", "method": "Plane-wave PAW DFT in VASP 6.6.1, with the potentials In_d, Ga_d_GW, Zn, O and H, at 450 eV, in a periodic amorphous cell of about 72 metal atoms, made self-consistent at the one k-point (¼, ¼, ¼). Each run begins with a rough one in PBEsol, which in a charged cell gives a BRMIX warning, as it starts from neutral atoms. Every run is a single point at a structure that r²SCAN relaxed in our DFT code, in a cell that a learned potential had quenched. A defect's structure is a minimum from a search about one site. It needn't be the lowest there, nor its charge the stable one. The cell has one defect for about 100 O, and a uniform background cancels any charge. Its O are matched to the perfect film's by the least movement, which also names any vacant site, and a distance from the defect is from the nearest of that site and its H. r²SCAN and LAK are meta-GGAs, and HSE06 is a screened hybrid. A shift is a core electron's binding energy, as XPS sees it, less its element's mean in the perfect cell. An initial-state shift has no hole, and is that of the depth of r²SCAN's 1s level, for the metals too. A shift with the hole comes from the cost in total energy of taking an electron from one atom's O 1s, In 3d, Ga 2p or Zn 2p shell and out of the cell, while the valence electrons relax, without spin, and the atoms and the other core electrons are held. That cost less the 1s level's depth is set against its mean over eight O, or two atoms of that metal, drawn at random from the perfect cell, and the difference is added to the initial-state shift. A defect's cell is aligned with the perfect one on the levels of the half of the atoms that lie furthest from the defect. The atoms described are any hydroxyl's O, the nearest metal to any H on metal and, where electrons are trapped, the nearby metal or pair of metals whose spheres gain most s electrons in r²SCAN. Beside an H, those must also match the metals that hold the electrons in our DFT code. If that leaves no O or no metal, the most changed one is added, which is that within 4 Å whose 1s level the defect moves most, up or down. In, Ga and Zn count as bonded to O within 2.65, 2.35 and 2.5 Å, and to H within 2.45, 2.2 and 2.25, and H to O within 1.3.", "film's_making": "The film is modelled by 8 cubic, periodic and stoichiometric cells of 180 atoms, with no surface and no hydrogen of their own. A learned potential cooled each from a melt, at 10 K/ps from 1,900 to 700 K, at no pressure. r²SCAN relaxed the cells to zero pressure, though a cube keeps a shear stress of about 1 GPa, and aged them: it put a vacancy (neutral, and +2) or a proton at each O, or a hydride beside each metal atom, relaxed, undid that and relaxed again, and kept any form that was over 0.04 eV lower with no O–O or metal–metal bond. A wider search can still find lower ones. A sputtered or ALD film isn't made so, and its structure may differ.", "known_errors": "An initial-state shift can have the wrong sign beside a defect: in our first 450 or so defects, r²SCAN's hole added 0.4 to 1.0 eV at a hydroxyl, and took 0.3 to 1.0 eV from a metal with trapped electrons, 0.2 ± 0.1 from a hydride's metal and 0.1 ± 0.2 from an O beside a vacancy. Beside a charged defect that was alone, with no free carriers, the shifts would be roughly 0.2 eV higher for each positive charge and lower for each negative one, which can be 100% of them, and that isn't added. The few drawn atoms leave the zero of the shifts with a hole unsure by about 0.04 eV, or 8% of a shift of 0.5 eV. In five defects' cells, a cutoff of 600 eV or four k-points moved r²SCAN's shifts by at most 0.01 eV, or 2% of their mean size. Between gases, such shifts were within about 5% of those of PySCF with all electrons, though each metal had only two or three gases. No larger cell was tried, and no second code has repeated a film.", "lab_check": "Against hydroxyls' measured O 1s shifts in eight crystalline hydroxides and oxyhydroxides, r²SCAN's were 14% (0.16 eV) off on average, mostly too small, which passes our bar of 25%. LAK's and HSE06's were 12% off. In amorphous InGaZnO₄, ZnGa₂O₄ and ZnAl₂O₄, seven separations of O 1s from a metal's line, less the same in that metal's own oxide, were 92% (0.23 eV) off in r²SCAN, which misses that bar, though the sources themselves scatter by 0.1 to 0.3 eV. The shifts of metal–metal bonds in GaSe and InSe had the right sign and were 33% too small, but are too few for a test. No shift at a vacancy or a hydride was checked.", "series": "XPS shifts: single H atoms in oxygen vacancies in amorphous Ga₂O₃", "cell": {"name": "cell 5, site 112", "atoms_with_no_defect": "Ga72 O108", "side_Å": 12.87, "film's_density_g/cm³": 5.26}, "charge": "−1", "hydrogen_is": "H on metal", "metals_about_the_vacant_site_in_the_perfect_film": "Ga3", "atoms_within_4_Å_of_the_defect_or_described_below,_by_their_numbers_in_this_cell,_xyz_in_Å": "the vacant site: 0.48 -0.49 -0.87; H 179: 0.00 0.00 0.00; Ga 19: -1.22 -0.92 -0.12; Ga 11: 1.87 0.75 -0.95; Ga 23: 1.96 -1.58 -1.63; O 141: 0.20 0.99 -2.86; Ga 56: -0.49 -0.71 -3.22; O 77: -1.74 -1.26 -1.89; O 145: -2.46 -0.15 1.00; O 91: 2.39 0.92 0.93; O 157: 0.99 2.45 -0.79; O 148: 1.12 -1.62 -3.36; O 109: -1.13 -2.60 0.55; O 178: 1.48 -3.21 -0.97; O 85: -0.46 2.02 2.04; Ga 1: -1.57 0.63 2.48; Ga 38: -0.67 2.37 -1.81; Ga 13: 1.44 2.10 2.00; O 123: -1.79 2.68 -0.32; Ga 32: 0.46 -3.55 0.41; O 76: -0.76 -0.84 3.20; O 146: 3.47 1.45 -1.71; O 79: -2.34 1.42 -2.47; O 156: 3.57 -1.74 0.86; O 84: 3.76 -2.01 -1.94", "about_this_form": ["A wider search in r²SCAN has since found a lower form at this site and charge.", "Its H is bonded as at charge +1, and metals nearby trap the two further electrons. Except in Ga-rich films with no In, such forms nearly always lie over their site's form at +1 in HSE06, even with the Fermi level at the conduction edge."], "atoms": [{"line": "O 1s of atom 178", "is": "the most changed O within 4 Å", "neighbours_(and_how_many_O_each_metal_has)": "Ga at 1.75 Å (4 O), Ga at 1.82 Å (3 O)", "from_the_defect_Å": 2.9, "in_the_perfect_film": "Ga at 1.79 Å (4 O), Ga at 1.83 Å (4 O)", "moved_from_there_Å": 0.84, "initial-state_shift_in_r²SCAN_eV": -0.72, "of_which_the_change_from_the_perfect_film_eV": -0.98, "shift_with_the_hole_eV": {"r²SCAN": -0.86, "LAK": -0.84, "HSE06": -0.89}}, {"line": "Ga 2p of atom 19", "is": "the nearest metal to an H on metal", "neighbours": "O at 1.82, 1.84 and 1.87 Å; H at 1.53 Å; nearest metal Ga at 3.05 Å", "from_the_defect_Å": 1.53, "in_the_perfect_film": "O at 1.80, 1.82, 1.82 and 1.85 Å; nearest metal Ga at 2.85 Å", "moved_from_there_Å": 0.11, "initial-state_shift_in_r²SCAN_eV": 0.17, "of_which_the_change_from_the_perfect_film_eV": 0.02, "shift_with_the_hole_eV": {"r²SCAN": 0.02, "LAK": 0.01, "HSE06": -0.01}}, {"line": "Ga 2p of atom 11", "is": "a metal with a share of the trapped electrons", "neighbours": "O at 1.90, 1.93 and 1.96 Å; nearest metal Ga at 2.43 Å", "from_the_defect_Å": 1.86, "in_the_perfect_film": "O at 1.87, 1.87, 1.88, 1.95 and 2.25 Å; nearest metal Ga at 2.90 Å", "moved_from_there_Å": 0.38, "s_electrons_gained_in_r²SCAN": 0.14, "initial-state_shift_in_r²SCAN_eV": -0.03, "of_which_the_change_from_the_perfect_film_eV": -0.27, "shift_with_the_hole_eV": {"r²SCAN": -0.44, "LAK": -0.43, "HSE06": -0.48}}, {"line": "Ga 2p of atom 23", "is": "a metal with a share of the trapped electrons", "neighbours": "O at 1.82, 1.88 and 1.93 Å; nearest metal Ga at 2.43 Å", "from_the_defect_Å": 1.99, "in_the_perfect_film": "O at 1.83, 1.85, 1.86 and 1.91 Å; nearest metal Ga at 2.94 Å", "moved_from_there_Å": 1.79, "s_electrons_gained_in_r²SCAN": 0.12, "initial-state_shift_in_r²SCAN_eV": -0.39, "of_which_the_change_from_the_perfect_film_eV": -0.55, "shift_with_the_hole_eV": {"r²SCAN": -0.76, "LAK": -0.81, "HSE06": -0.81}}], "other_atoms_within_4_Å": {"columns": "the atom (and its neighbours), its distance from the defect in Å, its initial-state shift in r²SCAN, and the change in that from the perfect film, in eV", "rows": ["O 141 (Ga3, was Ga4) 2.49 -0.06 -0.28", "Ga 56 (4 O, was 5 O) 2.55 0.33 -0.10", "O 77 (Ga3) 2.56 0.77 0.38", "O 145 (Ga3) 2.65 0.40 -0.28", "O 91 (Ga3) 2.73 0.28 -0.17", "O 157 (Ga3) 2.76 -0.02 0.10", "O 148 (Ga3) 2.81 0.11 -0.40", "O 109 (Ga3) 2.89 0.09 -0.24", "O 85 (Ga3) 2.91 0.56 -0.09", "Ga 1 (4 O) 3.00 0.33 -0.03", "Ga 38 (5 O) 3.06 -0.05 -0.13", "Ga 13 (4 O) 3.24 0.14 0.02", "O 123 (Ga3) 3.24 -0.07 0.02", "Ga 32 (4 O) 3.32 -0.26 -0.48", "O 76 (Ga3) 3.40 0.23 -0.08", "O 146 (Ga3) 3.66 -0.19 -0.50", "O 79 (Ga3) 3.69 -0.13 -0.10", "O 156 (Ga3) 3.76 -0.08 0.13", "O 84 (Ga3) 3.77 0.02 -0.24"]}, "initial-state_shifts_in_r²SCAN_of_the_cell's_107_O": {"mean_change_from_the_perfect_film_of_the_15_within_4_Å_eV": -0.18, "greatest_eV": {"here": 1.36, "at_the_same_sites_in_the_perfect_film": 1.3}, "number_over_+0.8_eV": {"here": 1, "at_the_same_sites_in_the_perfect_film": 1}}, "rough_addition_to_the_shifts_beside_the_defect_if_it_were_alone,_with_no_background_or_free_carriers,_as_a_point_charge_in_the_film's_calculated_static_permittivity_eV": -0.24, "mean_seconds_for_one_hole_on_16_vCPUs,_with_the_last_two_starting_from_r²SCAN's_orbitals": {"the start in PBEsol": 292, "r²SCAN": 428, "LAK": 412, "HSE06": 2851}, "run_times": ["r²SCAN ground state, with core levels and field gradients, in VASP, 2 runs (180 atoms): 642 to 764 s each on 16 vCPUs (AMD EPYC).", "single points with a core hole in r²SCAN, then LAK, then HSE06, in VASP, 4 runs (180 atoms): 3,123 to 5,028 s each on 16 vCPUs (AMD EPYC, Intel Xeon).", "LAK ground state, with core levels and field gradients, in VASP (180 atoms): 686 s on 16 vCPUs (Intel Xeon).", "HSE06 ground state, with core levels and field gradients, in VASP (180 atoms): 2,878 s on 16 vCPUs (Intel Xeon)."]}